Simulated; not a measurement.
{"formula": "Al2GeO", "space_group": "I-42d", "property": "vacancy", "of": {"defect": "O vacancy", "charge": 0}, "method": {"name": "r²SCAN supercell, relaxed in a fixed cell", "program": "dft", "known_error": "In 25 pure metals the vacancy's energy was 0.3 eV from the measured one on average and up to 1.1 eV off, and O's in twelve oxides 0.8 eV and up to 1.9; no alloy or metallic compound was checked, and of magnetic compounds only two oxides, whose O vacancies were 0.3 and 0.9 eV too high."}, "caution": "The crystal's structure or ground state is in some doubt; see the notes after the results.", "values": {"formation_energy_with_its_atom_put_in_its_element_eV": null, "element_as": null, "change_of_net_moment_muB": null}, "structure": {"cell": {"a": 4.888, "c": 10.532}, "sites": [["Al", "8d", 0.3388, 0.25, 0.125], ["Ge", "4a", 0, 0, 0], ["O", "4b", 0, 0, 0.5]], "relaxed_in": "r²SCAN", "starting_structure": "a guess, made by putting other elements into a known structure and scaling its cell"}, "ground_state": {"method": "r²SCAN", "program": "dft", "energy_above_hull_meV_per_atom": 376, "magnetic_order": "none"}, "notes_on_the_results": {"notes": ["Its energy isn't settled. Of the 15 atoms over 5.2 Å away, it moves 11 by more than the 0.5 Å that is allowed. The largest such move is Ge's 1.10 Å, so the supercell may be too small for it, or the crystal unstable. The crystal itself has a lower form, into which the defect lets it relax. With the atom put back, the supercell of 48 atoms relaxes to 62 meV per atom under the crystal, or 2.97 eV in all. There Al has moved furthest, by 1.60 Å, and to within 0.1 Å the space group is P1. In a supercell of 48 atoms that repeats every 9.4 Å, the calculation gave 4.75 eV for the vacancy, against O₂ molecules. The vacancy is set against the supercell relaxed without it, which lies 2.97 eV under the undistorted crystal. A lone vacancy's energy in this crystal may be very different, so nothing here counts as a value. A learned potential (PET-OMat) gave DFT its first guess.", "The remaining notes are on the crystal's structure and ground state.", "The crystal's relaxation moved far from the starting structure.", "The ground state's bands, in r²SCAN, touch or overlap only slightly, and that functional can close a real gap."]}, "run_times": {"this_property": ["The learned potential PET-OMat, relaxations of a supercell with a vacancy (47 atoms, 1 defect position): 70 s on 16 vCPUs (AMD EPYC).", "r²SCAN relaxation in a fixed cell, 4 runs (3×3×3 k-mesh): from 2.5 min (47 atoms, 18 steps) to 4.1 min (47 atoms, 28 steps) on 16 vCPUs (Intel Xeon), summing to 13 min.", "r²SCAN single point, 4 runs: from 32 s (47 atoms, 3×3×3 k-mesh) to 5.0 min (48 atoms, 210 k-points) on 16 vCPUs (Intel Xeon), summing to 11 min.", "r²SCAN single point (8 atoms, 162 k-points): 23 s on 4 vCPUs (Intel Xeon).", "Together these used 6.9 vCPU-hours.", "Its runs, timed or not, include those on the perfect crystal, but not any shared ones behind its element's energy."]}}